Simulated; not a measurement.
{"formula": "Sr2Pd3AuSn4", "space_group": "P-4m2", "property": "plasma frequency and Fermi velocity", "method": {"name": "r²SCAN", "program": "The DFT code and BoltzTraP2 26.3.1", "known_error": "In our tests on 28 metals, its plasma frequencies missed the measured ones by 13% in the median and were mostly too high, most of all in the magnets Fe and FeSn, at 1.7 and 2.6 times the measured."}, "notes": ["BoltzTraP2 interpolated the bands from 594 irreducible k-points. The sums over the Fermi surface are at 300 K, without spin–orbit coupling. The plasma frequency is Drude's, unscreened. All electrons are taken to have one mean free path λ, which isn't calculated. Correlations that make electrons heavier are left out."], "structure": {"cell": {"a": 4.665, "c": 10.871}, "sites": [["Sr", "2g", 0, 0.5, 0.2458], ["Pd", "1a", 0, 0, 0], ["Pd", "2g", 0, 0.5, 0.627], ["Au", "1b", 0.5, 0.5, 0], ["Sn", "1c", 0.5, 0.5, 0.5], ["Sn", "1d", 0, 0, 0.5], ["Sn", "2g", 0, 0.5, 0.8714]], "relaxed_in": "r²SCAN", "starting_structure": "a calculated one from the Alexandria database"}, "values": {"plasma_frequency_eV": 4.88, "rms_fermi_velocity_1e5_m_per_s": 7.03, "resistivity_times_mean_free_path_1e-16_ohm_m2": 15.0, "lowest_plasma_frequency_eV": 3.3, "highest_plasma_frequency_eV": 5.5, "resistivity_times_mean_free_path_along_best_axis_1e-16_ohm_m2": 11.6, "resistivity_times_mean_free_path_along_worst_axis_1e-16_ohm_m2": 37.0}, "ground_state": {"method": "r²SCAN", "program": "dft", "energy_above_hull_meV_per_atom": 13, "magnetic_order": "none"}, "notes_on_the_results": {"notes": ["The plasma frequency is 5.50 eV in the ab plane and 3.30 along c, with a root mean square of 4.88. On their own k-mesh, these sums have 0.44 states per eV and atom at the Fermi level.", "The resistivity times λ is 11.6 × 10⁻¹⁶ Ω m² in the ab plane and 37.0 along c, with a harmonic mean of 15.0."]}, "run_times": {"this_property": ["r²SCAN single point with band energies (10 atoms, 196 k-points, bands at 40 k-points): 34 s on 4 vCPUs (AMD EPYC).", "r²SCAN single point with band energies, 6 runs (10 atoms, 196 k-points): from 17 s (bands at 98 k-points) to 51 s (bands at 594 k-points) on 16 vCPUs, summing to 3.6 min.", "BoltzTraP2, band interpolation and Boltzmann transport, 4 runs (10 atoms, 7 bands): from 4 s (40 irreducible k-points) to 8 s (594 irreducible k-points) on 4 vCPUs (Intel Xeon), summing to 24 s.", "Together these used 62 vCPU-minutes."]}}